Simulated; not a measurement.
{"formula": "Ti2AlC", "space_group": "P6_3/mmc", "property": "the optical frequencies, with the atoms that move in each", "method": {"name": "lattice dynamics at Γ, starting from the crystal as relaxed in vdW-DF2", "program": "VASP 6.6.1", "run_in": "vdW-DF2", "as_run": ["VASP calculated the vibrations at Γ from displacements in vdW-DF2, for the relaxed crystal."], "in_general": "The harmonic frequencies at the zone centre of the primitive cell are calculated in the ground state's own method and magnetic order, for a metal or an insulator. They leave out the longitudinal shift, anharmonicity and the rest of the zone, so they can't show that a crystal is stable. Against 15 or more crystals' measurements, r²SCAN's and HSE06's highest frequency was typically 2 or 3% off, more if soft. Our DFT code gives the force constants, or VASP the forces on displaced atoms, from which our own scripts take them. The scripts impose the crystal's symmetry and the acoustic sum rule, and find the modes."}, "notes": ["VASP calculated the vibrations at Γ from displacements in vdW-DF2, for the relaxed crystal."], "structure": {"cell": {"a": 3.118, "c": 13.81}, "sites": [["Ti", "4f", "1/3", "2/3", 0.5843], ["Al", "2c", "1/3", "2/3", 0.25], ["C", "2a", 0, 0, 0]], "relaxed_in": "vdW-DF2", "starting_structure": "a calculated one from the Materials Project"}, "values": {"lowest_optical_vibration_at_Γ_in_cm⁻¹": 92, "highest_vibration_at_Γ_without_the_longitudinal_shift_in_cm⁻¹": 588}, "notes_on_the_results": {"notes": ["Optical vibrations at Γ in cm⁻¹, each with the element that has the largest share of its kinetic energy: 92 (×2, 89% Ti), 141 (×2, 94% Al), 143 (91% Ti), 167 (×2, 80% Al), 242 (76% Al), 243 (×2, 94% Ti), 243 (×2, 100% Ti), 303 (79% Al), 336 (100% Ti), 373 (76% Ti), 531 (91% C), 539 (91% C), 588 (×2, 89% C), 588 (×2, 89% C).", "Each element's frequency in cm⁻¹, if one of its atoms moved in every primitive cell, all in step, with the other atoms held, as a root mean square over sites and directions: Ti 246, Al 201 and C 542. That leaves out the forces between an atom and its own copies, the nearest 3.1 Å away, so an atom that moved alone could be far faster. The root mean square of all the frequencies at Γ, with the three acoustic ones as zero, is 337 cm⁻¹."]}, "run_times": {"this_calculation": ["VASP, vdW-DF2 forces in one displaced cell for Γ phonons, 5 runs (8 atoms, 1,024 k-points): 3.2 to 5.8 min each on 16 vCPUs, summing to 22 min."]}}